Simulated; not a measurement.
{"formula": "Cr3PdP4", "space_group": "Pm", "property": "magnetic ground state among collinear orders", "method": {"name": "r²SCAN", "program": "dft", "known_error": "On metals of V to Ni other than oxides and halides in our tests, it told rightly whether a magnet has a net moment or is an antiferromagnet in 82 of 96, made strong magnets' net moments 14% too large on average, and gave moments to 13 of 22 that have no magnetic order. Its competing phases and elements may have used any of our builds. Put on one zero, their energies agreed within 0.13 meV per atom in nine of ten, but about one magnetic run in fifty ended in another state."}, "notes": ["The moments are spins alone, and a site's is that within a sphere whose radius is about 0.4 of its atom's shortest bond.", "A label such as Cr1 counts that element's sites, in the structure's order.", "The polarisation is averaged over about 0.1 eV.", "Moments that are too large can reverse the polarisation's sign, as they do in iron.", "r²SCAN puts the magnetic metals Cr, Fe and Co too low in energy beside many of their compounds, so one that has been made can seem unstable, most of all where that element is among its competing phases.", "In our tests r²SCAN made most magnetic metals' net moments too large, a few by over half. A weak moment can be several times too large, and even a large one may not be real."], "caution": "Some of these results are doubtful; see the notes after them.", "structure": {"cell": {"a": 5.387, "b": 3.445, "c": 6.035, "beta": 90.18}, "sites": [["Cr", "1a", 0, 0, 0], ["Cr", "1a", 0.4983, 0, 0.9256], ["Cr", "1b", 0.5167, 0.5, 0.5219], ["Pd", "1b", 0.0154, 0.5, 0.4125], ["P", "1a", 0.3245, 0, 0.2883], ["P", "1a", 0.7933, 0, 0.6457], ["P", "1b", 0.2199, 0.5, 0.8029], ["P", "1b", 0.686, 0.5, 0.1387]], "relaxed_in": "r²SCAN", "starting_structure": "a guess, made by putting other elements into another crystal's structure, and relaxing or resizing it with learned potentials"}, "values": {"magnetic_order": "ferrimagnetic", "kind_of_order_is_decided_in_this_method": false, "net_moment_μB_per_formula_unit": 2.95, "magnetisation_T": 0.31, "site_moments_μB": {"Cr1": 2.5, "Cr2": -1.83, "Cr3": 2.22, "Pd": 0.04, "P1": -0.04, "P2": -0.09, "P3": -0.07, "P4": -0.05}, "spin_polarisation_at_fermi_level_percent": 16, "list_of_orders": [{"order": "parallel spins", "energy_meV_per_magnetic_atom": 0}, {"order": "spins opposed in none of the Cr1–Cr2 pairs at 2.75 Å, all of the Cr2–Cr3 pairs at 3.00 Å and none at 3.94 Å", "energy_meV_per_magnetic_atom": 8.3}, {"order": "the ground state's order (spins opposed in all of the Cr1–Cr2 pairs at 2.75 Å, all of the Cr2–Cr3 pairs at 3.00 Å and all at 3.94 Å)", "energy_meV_per_magnetic_atom": 18.2}]}, "ground_state": {"method": "r²SCAN", "program": "dft", "energy_above_hull_meV_per_atom": 80}, "notes_on_the_results": {"notes": ["By their coarse meshes of k-points, the list's energies can be several meV off.", "The magnetic order is undecided, since the lowest states are too close to rank with confidence. One of them has a net moment of 6.2 μB per formula unit, and the values are for another. Spins are opposed in all of the Cr1–Cr2 pairs at 2.72 Å and in all at 2.74 Å.", "This is the lowest state found from 35 collinear starts. The list's distances and energies, per Cr, are from rougher runs with fewer k-points, on the structure relaxed from parallel spins. With the two compared states relaxed and with the full k-points, this state lies 0.7 meV per Cr below parallel spins. The list leaves out further states, from +21 up.", "This order ends lower than in the list, after a relaxation that strains the crystal by up to 1.5% and shifts atoms by up to 0.06 Å."]}}